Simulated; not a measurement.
{"formula": "CuInGeSe4", "space_group": "I-4", "property": "point defect", "of": {"defect": "In on Ge's site"}, "method": {"name": "r²SCAN+rVV10 supercell at one k-point, searched from several starting structures in PBEsol, corrected for its size, and set against HSE06's band edges", "program": "VASP 6.6.1, with our DFT code for the band edges and the permittivity, and pydefect 0.10.1 for the correction", "known_error": "This sort of defect wasn't checked systematically, but donors' levels deeper than 0.1 eV were 0.4 eV from measured ones on average, and anion vacancies' 0.6 eV; formation energies were 0.5 eV off for Schottky and Frenkel pairs, nearly all in halides, and a like calculation of neutral oxygen vacancies was 0.8 eV off."}, "notes": ["Charges from +1 to −1 were calculated, in a supercell of 56 atoms whose images lie 11.5 Å apart. There, at one mean-value k-point, away from Γ, VASP relaxed eight defect structures with PBEsol, and then, with r²SCAN+rVV10, the best at each charge that the defect held. A relaxation stops, often at its first step in the second functional, once it is predicted to gain under 4 meV more in the first or 8 meV in the second, and that gain is counted. One that runs out of steps may have up to 50 meV left. The size correction (after Kumagai and Oba) uses a static permittivity of 10.7 to 11.8 by axis.", "Only the nearest neighbours are listed, so longer bonds may be left out.", "The remaining notes are on the crystal's structure and ground state.", "r²SCAN+rVV10 puts Cu's and Ag's filled d levels too high, so such a compound's gap is typically 0.6 to 1.1 eV too narrow, and can close."], "caution": "Some of these results are doubtful; see the notes after them.", "values": {"host_band_gap_eV": 1.74, "stable_charges": [0, -1], "transition_levels": [{"charges": "0/-1", "above_valence_band_eV": 0.07, "below_conduction_band_eV": 1.67, "kind": "shallow acceptor"}], "formation_energy_with_fermi_level_at_valence_band_top_eV": {"0": 0.98, "-1": 1.06}, "formation_energy_with_fermi_level_in_mid_gap_eV": 0.19, "growth_for_these_energies": {"favours_the_defect": "most", "chemical_potentials_from_elements_at_0_K_eV": {"In": -1.69, "Ge": -0.94}, "in_equilibrium_with": ["elemental Se", "solid Cu₃GeSe₄ from OQMD", "solid CuIn₅Se₈ (structure by analogy)"]}, "opposite_growth": {"chemical_potentials_from_elements_at_0_K_eV": {"In": -1.59, "Ge": -0.72}, "in_equilibrium_with": ["solid GeSe₂ from the Materials Project", "solid Cu₃GeSe₄ from OQMD", "solid InGeSe₃ from OQMD"], "adds_to_formation_energy_eV": 0.11}}, "structure": {"cell": {"a": 5.744, "c": 10.655}, "sites": [["Cu", "2a", 0, 0, 0], ["In", "2b", 0, 0, 0.5], ["Ge", "2c", 0, 0.5, 0.25], ["Se", "8g", 0.2372, 0.232, 0.137]], "relaxed_in": "r²SCAN+rVV10", "starting_structure": "a calculated one from the Materials Project"}, "ground_state": {"method": "r²SCAN+rVV10", "program": "our DFT code", "energy_above_hull_meV_per_atom": 0, "magnetic_order": "none"}, "notes_on_the_results": {"notes": ["Aligned by the mean electrostatic potential, HSE06's valence-band top lies 0.46 eV below r²SCAN+rVV10's, and its conduction-band bottom 0.23 eV above r²SCAN+rVV10's, whose gap is 1.05 eV with the supercell's settings. Unless it is said below, a deep level stays put while those edges move, so its depth changes by that edge's shift.", "The level (0/−1) is shallow: no deeper state of its hole was found by a search that began in PBEsol, and a hydrogen-like model with a calculated band mass of 0.63 free-electron masses binds it by roughly 0.071 eV.", "At a charge of −1, it has 4 Se at 2.59 Å, where Ge had 4 Se at 2.38 Å.", "With the Fermi level less than 0.68 eV below the conduction-band bottom its energy is below zero, so it would form until it had pushed the Fermi level back.", "Another form of this crystal is 2 meV per atom lower, so this one may be unstable to a distortion that this supercell can't hold."]}, "run_times": {"this_property": ["Our DFT code, r²SCAN single point, 2 runs (7 atoms): 8 s (4×4×4 k-mesh) and 12 s (245 k-points) on 4 vCPUs (AMD EPYC).", "Our DFT code, r²SCAN single point with band energies, 3 runs (7 atoms): from 7 s (4×4×4 k-mesh, bands at 3 k-points) to 14 s (4×4×4 k-mesh, bands at 62 k-points) on 4 vCPUs (AMD EPYC), summing to 28 s.", "Our DFT code, HSE06 single point with band energies (7 atoms, 5×5×5 k-mesh, bands at 2 k-points): 84 s on 16 vCPUs (AMD EPYC).", "Our DFT code, r²SCAN DFPT Γ-point phonons, permittivity and Born charges with their ground state (7 atoms, 128 k-points, 9×9×9 k-mesh for the density and further k-points of its own for the field's response): 6.8 min on 4 vCPUs (Intel Xeon 6975P-C).", "pydefect, finite-size charge corrections, 7 runs: 2 s each on 4 vCPUs, summing to 14 s.", "Its runs, timed or not, include those on the perfect crystal, and any on an element, but not those behind its hull of competing phases."]}}